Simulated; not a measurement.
{"material": "amorphous Si₀.₇B₀.₃O₀.₄₁N₀.₉₆ on 4H-SiC", "family": "amorphous insulators on GaN and silicon carbide", "design": {"channel": "4H-SiC", "host": "Si", "guest": "B", "share": 0.3, "nitrogen": 0.7}, "what": "band alignment of amorphous Si₀.₇B₀.₃O₀.₄₁N₀.₉₆ on 4H-SiC(0001)", "method": "The line-up is the mean of 10 stacks in r²SCAN, and the insulator's edges are the median of 4 vibrating cells in dielectric-dependent PBE0. All were quenched with the learned potential PET-MAD. The channel's edges are HSE06's, with spin–orbit coupling. The code is our DFT code, but for the channel's lattice and spin–orbit shift and the permittivity, which are VASP's. The interfaces are abrupt, with no interlayer. A stack has a gap if r²SCAN gives it over 0.3 eV at its one k-point. The others are averaged in, and the barriers are unsound if they are the majority. The optical permittivity is from r²SCAN in VASP.", "check_against_measurements": {"summary": "Barriers for holes were compared with 18 photoemission values from three groups, mostly of simple oxides on GaN. A change of insulator within one group's values was 0.63 eV off, against 1.03 eV for predicting no change, but among the metal oxides alone it was hardly better than predicting no change. Barriers for electrons failed the same check (1.6 eV off, no better than no change), and oxynitrides, the interface's own dipole and the other properties are unchecked.", "properties": {"barrier for holes": {"bar": "missed, with an error in a change of 0.63 eV, where 0.5 was allowed and predicting no change gives 1.03", "least_change_taken_as_resolved": "0.65 eV"}}, "failed": {"barrier for electrons": "an error in a change of 1.63 eV, against a bar of 0.50 and 1.60 for predicting no change"}}, "known_limit": "Against 12 measured cases on GaN and SiC, ten of this method's conduction edges were within about 0.8 eV, as often high as low. MgO's was about 3 eV too low, and that of an oxide of Al and Ti 1.5 eV too high. So a change in the barrier for electrons between insulators was no better than predicting none.", "caveats": ["By our own rule, a cell is partly crystallised if its cations' strongest Bragg peak is over half a perfect crystal's. Glassy ones have 0.15 to 0.4 of it, and some lie between.", "The hybrid's gaps of these glasses can miss those of real films by about 2 eV either way. Silica's is 9.9 eV against a measured 8.9 (Afanas'ev and Stesmans, 2000), and MgO's barriers on GaN are 2.3 eV for holes and 0.1 for electrons, against a measured 1.2 and 2.8 (Supardan and colleagues, 2019)."], "percent_of_stacks_with_a_gap": 70.0, "channel_gap_ev": 3.137, "values": {"electron_barrier_ev": 2.341, "hole_barrier_ev": 0.428, "insulator_gap_ev": 5.906, "density_g_cm3": 2.444, "optical_permittivity": 3.136}, "standard_errors_of_sampling": {"electron_barrier_ev": 0.361, "hole_barrier_ev": 0.197, "insulator_gap_ev": 0.332, "density_g_cm3": 0.038, "optical_permittivity": 0.077}, "partly_crystallised_but_counted_with_the_rest": {"stacks": "0 of 10", "cells_of_the_glass": "0 of 4"}, "definitions": "The barrier for holes is the channel's valence edge less the insulator's, and that for electrons is the insulator's conduction edge less the channel's. By our own rule, the glass's valence edge passes over one filled level for every 20 anions, which in oxides usually puts it 0.2 to 0.7 eV under the highest, and with nitrogen can put it further. Its conduction edge passes over up to as many empty levels that are spread over fewer than ten atoms.", "run_times": ["r²SCAN and HSE06 on the channel's crystal in our DFT code (8 atoms): 8 s on 16 vCPUs (Intel Xeon).", "melt, quench and vibrations of the glass with PET-MAD, 6 runs (135 atoms): 1,531 to 3,110 s each on 4 vCPUs (AMD EPYC, Intel Xeon).", "r²SCAN relaxation of the glass in our DFT code, with no result, 2 runs: 407 to 924 s each on 16 vCPUs (Intel Xeon).", "r²SCAN relaxation of the glass in our DFT code, 4 runs (135 atoms): 185 to 404 s each on 16 vCPUs (Intel Xeon).", "levels of the glass in our DFT code, once with HSE06 and twice with dielectric-dependent PBE0, 4 runs (135 atoms): 255 to 392 s each on 16 vCPUs (Intel Xeon).", "melt and quench of the insulator on the channel with PET-MAD, 10 runs (305 atoms): 1,459 to 2,209 s each on 16 vCPUs (AMD EPYC).", "r²SCAN relaxation of the stack in our DFT code, 10 runs (401 atoms): 203 to 559 s each on 16 vCPUs (Intel Xeon)."]}